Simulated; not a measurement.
{"formula": "MgHfO3", "space_group": "Cmcm", "property": "dielectric response", "method": {"name": "r²SCAN perturbation theory, at 0 K", "program": "dft"}, "notes": ["The indices and the reflectance, at normal incidence, hold well below the gap and above the vibrations, and the polarisability is by Clausius and Mossotti's relation. A single permittivity is a mean over directions, and the single index and the reflectance follow from the mean electronic permittivity. The principal indices are listed lowest first, and the birefringence is their spread.", "Tensors have x along a and y in the plane of a and b, and a Born tensor is that of the atom at its site's listed position, with a row for each direction of the field. An element's sites are numbered in the structure's order.", "The listed frequencies are harmonic, at Γ and transverse, with each degenerate set given once, and a negative one is imaginary. Stability away from Γ wasn't calculated.", "The values leave out spin–orbit coupling.", "The remaining notes are on the crystal's structure and ground state.", "The gap in r²SCAN is typically 20 to 30% too narrow, by our tests."], "caution": "The crystal's structure or ground state is in some doubt; see the notes after the results.", "structure": {"cell": {"a": 7.812, "b": 7.741, "c": 7.769}, "sites": [["Mg", "4c", 0, 0.0193, 0.25], ["Mg", "4c", 0, 0.4533, 0.25], ["Hf", "8d", 0.25, 0.25, 0], ["O", "8e", 0.3366, 0, 0], ["O", "8f", 0, 0.1694, 0.569], ["O", "8g", 0.1671, 0.2296, 0.25]], "relaxed_in": "r²SCAN", "starting_structure": "a guess, made by putting other elements into another crystal's structure, and relaxing or resizing it with learned potentials"}, "values": {"static_permittivity": null, "electronic_permittivity": 4.0, "ionic_permittivity": null, "refractive_index": 2.0, "principal_refractive_indices": [1.971, 2.005, 2.024], "birefringence": 0.053, "reflectance_below_the_gap": 0.111, "electronic_polarisability_Å3_per_formula_unit": 7.01, "static_permittivity_tensor": null, "electronic_permittivity_tensor": [[4.1, 0, 0], [0, 4.02, 0], [0, 0, 3.88]], "born_charges_e": [{"site": "Mg1", "mean": 2.17, "tensor": [[1.86, 0, 0], [0, 2.41, 0], [0, 0, 2.24]]}, {"site": "Mg2", "mean": 2.28, "tensor": [[2.39, 0, 0], [0, 2.06, 0], [0, 0, 2.39]]}, {"site": "Hf", "mean": 5.39, "tensor": [[5.54, 0.49, 0.24], [-0.67, 5.5, 0.05], [-0.67, -0.14, 5.13]]}, {"site": "O1", "mean": -2.58, "tensor": [[-1.87, 0, 0], [0, -4.21, 0.04], [0, 0.15, -1.65]]}, {"site": "O2", "mean": -2.52, "tensor": [[-3.95, 0, 0], [0, -1.83, 0.16], [0, 0.2, -1.77]]}, {"site": "O3", "mean": -2.52, "tensor": [[-1.84, -0.19, 0], [0.06, -1.69, 0], [0, 0, -4.03]]}], "infrared_active_frequencies_cm-1": [-135, -29, 95, 112, 142, 151, 152, 184, 188, 195, 195, 238, 250, 260, 276, 279, 333, 335, 365, 371, 404, 475, 477, 526, 554, 593, 613], "permittivity_that_each_adds": null, "other_optical_frequencies_cm-1": [-217, 68, 121, 142, 143, 174, 203, 217, 222, 260, 272, 278, 342, 349, 374, 374, 414, 419, 444, 470, 508, 515, 523, 548, 549, 578, 642, 773, 809, 815], "highest_polar_longitudinal_frequency_cm-1": 786}, "ground_state": {"method": "r²SCAN", "program": "dft", "energy_above_hull_meV_per_atom": 201, "magnetic_order": "none"}, "notes_on_the_results": {"notes": ["The static permittivity is too unsure to count as a result. A vibration at Γ is imaginary, at 217i cm⁻¹, so in r²SCAN the crystal would distort, unless zero-point motion or heat holds it. The ions' response holds only at a minimum. Moving the atoms along the vibration at 217i cm⁻¹ would lower the space group to P2_1/m. From the electrons and the real vibrations alone, the static permittivity would be 51.0 along a, 19.8 along b and 14.4 along c, with a mean of 28.4. That leaves out a polar vibration that came out imaginary or at zero, so a real crystal's value may be far higher for a field along that vibration's dipole.", "The lowest optical vibration's kinetic energy is 90% O, and the highest one's 100% O.", "By site, the lowest vibration's kinetic energy is 61% O1 and 29% O3.", "The structure's symmetry forbids piezoelectricity.", "The remaining notes are on the crystal's structure and ground state.", "Another structure of this formula, one from Alexandria in space group R3c, lies 169 meV per atom below the crystal."], "on_the_method": {"known_error": "In our tests against measurements, in r²SCAN, electronic permittivities under 5, in transition metals' compounds, were typically 10% off (4 crystals)."}}, "run_times": {"this_property": ["r²SCAN DFPT Γ-point phonons, permittivity and Born charges with their ground state (20 atoms, 36 k-points, further k-points of its own for the field's response): 72 s on 16 vCPUs (Intel Xeon)."]}}